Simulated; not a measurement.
{"material": "A free film of polar orthorhombic (Pca2₁) HfO2 with (011) faces, 4 layers of cations thick, at its crystal's own lattice, with 1 × (OH⁻ added on the polarisation's positive face and H⁺ added on its negative one) in the cell", "series": ["A free film of polar orthorhombic (Pca2₁) HfO2 with (011) faces, at its crystal's own lattice, with 1 × (OH⁻ added on the polarisation's positive face and H⁺ added on its negative one) in the cell. What changes is the thickness.", "A free film of polar orthorhombic (Pca2₁) HfO2 with (011) faces, 4 layers of cations thick, at its crystal's own lattice. What changes is what cancels the polarisation's bound charge.", "A free film of a compound in the phase polar orthorhombic (Pca2₁) with (011) faces, 4 layers of cations thick, at its crystal's own lattice, with 1 × (OH⁻ added on the polarisation's positive face and H⁺ added on its negative one) in the cell. What changes is the compound."], "method": "Plane-wave PAW DFT in VASP 6.6.1, with static nuclei and a 600 eV cutoff, on a neutral periodic film of Hf8O17H2 with 14 Å of vacuum and a dipole correction. It was cut from the crystal's r²SCAN+rVV10 structure (indexed on a cell of 5.225, 5.015 and 5.038 Å at 90.0°, 90.0° and 90.0°), with a face of 5.225 × 7.108 Å at 90.0°. Energies are on a 2×1 k-mesh that is shifted off Γ. Levels are on a 2×2 one with Γ, which can miss a band's edge, and so are HSE06's energies, as differences from r²SCAN+rVV10's. One-shot HSE06 is HSE06's energy and levels on r²SCAN+rVV10's orbitals, without self-consistency. There is no vibrational energy, substrate or electrode. The learned potential PET-MAD, with an electrostatic term of ours, relaxed 792 arrangements of a face on 1 cut of the crystal, with the inside held, and then 32 whole films. It also relaxed 2 starts made from the forms that like films take at another thickness or strain, in a smaller cell or in a like compound. With steps from PET-MAD, r²SCAN+rVV10 relaxed 2 structures, and this is the lowest that keeps the phase. The others ended +0.02 eV from it. No larger cell was searched, and no other phase unless this film or a like one fell into it. Every atom was free, with no symmetry. The other functionals' values are single points on that structure and on its crystal's. By our own marks, a film keeps its phase if at most a twentieth of its middle layers' bonds break, as few are new, and as vectors they lie within 0.35 Å of the crystal's on average. A bond that moves by over 1.2 Å counts as broken.", "known_errors": ["We have no measured energy for this sort of ending.", "The crystals' ionisation energies in HSE06, one-shot or self-consistent, against 9 from photoemission on oxides and GaN: 7% off on average (our mark is 10%), and 3 are too large in size; the changes between them are 71% off (mark 50%), and 24 of 27 go the right way. This missed our marks.", "A search with twice the effort, from another seed, found a lower form, by over 0.02 J/m², in 3 of 34 films with an ending or moved ions that keep their phase. The largest gain was 0.09 J/m², or 8% of their mean surface energy.", "The records give the forms so found, but a film with no such start may have missed as much.", "With hydrogen on the faces, the levels depend on which of several nearly tied arrangements is lowest. In 33 of our first 94 watered films with several forms, those within 0.1 eV of each other differed by over 0.5 eV in the vacuum's step, and by up to 1.9 eV, or 30% of an ionisation energy.", "In PBEsol, Quantum ESPRESSO's energies for each area differ from VASP's by 1.1% on average, in 82 of our bare films.", "On average over the 348 of our bare HfO2 films that had both, one-shot HSE06 differs from self-consistent HSE06 by 0.3% in the energy for each area, +0.05 eV (+0.6%) in the ionisation energy and +0.13 eV (+2.5%) in the gap.", "Another code, our DFT code, with its own PAW files, puts the polar, antipolar and tetragonal crystals' r²SCAN+rVV10 energies over the monoclinic's within 2.1 meV per cation of VASP's, and within 3.5%."], "doubts": ["Some of these results are doubtful; see the notes after them."], "thickness_at_the_crystal's_density_nm": 0.71, "r²SCAN+rVV10_phase": "Of the 31 bonds that its middle has as cut, it has broken 0, and it has made 1 new. As vectors they lie 0.24 Å from the crystal's. The coordination there is 6.6. So it keeps its phase.", "energies": {"about": "The film's energy over that of its crystal and the gases, for the area of its two faces, so it's their mean. The cell takes up 1 H2O, as free molecules at 0 K.", "surface_energy_J_per_m2": {"r²SCAN+rVV10": 1.36, "r²SCAN": 1.137, "PBEsol": 1.044, "LDA": 1.2, "one-shot HSE06": 1.025, "HSE06": 1.02, "spread_as_percent_of_the_main_value": 25}, "the_compound's_usual_phase": "monoclinic (P2₁/c)", "the_film's_energy_over_that_phase's_crystal_and_the_gases_meV_per_cation": {"r²SCAN+rVV10": 832.8, "r²SCAN": 720.5, "PBEsol": 665.0, "LDA": 743.9, "one-shot HSE06": 665.7, "HSE06": 663.4}, "its_own_crystal's_part_of_that_meV_per_cation": {"r²SCAN+rVV10": 44.8, "r²SCAN": 61.7, "PBEsol": 60.0, "LDA": 48.6, "one-shot HSE06": 71.9, "HSE06": 72.4}, "energy_of_the_change_from_the_bare_film_eV": {"for": "each pair of charges", "r²SCAN+rVV10": -3.549, "r²SCAN": -3.398, "PBEsol": -3.259, "LDA": -3.699, "one-shot HSE06": -3.217, "HSE06": -3.21, "methods_agree_on_the_sign": "yes"}}, "r²SCAN+rVV10_stress": {"about": "The film's stress beyond its crystal's, as the mean of its two faces. It's positive where a face would shrink, and x is along the cell's first axis.", "surface_stress_N_per_m": {"xx": -0.91, "yy": 3.74, "xy": 0.12}}, "r²SCAN+rVV10_polarisation": {"the_crystal's_bound_charge_by_formal_charges": "0.91 e on each face of the cell (39 μC/cm²), positive on the bottom", "opposite_charge_of_the_moved_ions_e": 1, "cations'_mean_shift_against_the_anions_along_x_y_and_the_normal_A": {"in_the_crystal": [0.0, 0.204, -0.203], "in_the_film's_middle": [-0.005, 0.241, -0.224]}, "about_that_shift": "The film's is the crystal's, plus the mean change in each middle cation's offset from the centre of the 8 anions that are its nearest in the unstrained crystal.", "that_shift_in_the_middle_along_the_crystal's_as_percent_of_it": 115}, "levels_eV": {"the_top's_vacuum_over_the_bottom's": {"r²SCAN+rVV10": -1.16, "r²SCAN": -1.18, "PBEsol": -1.04, "LDA": -0.99, "HSE06": -1.29}, "about_the_edges": "Against the vacuum beside each face. The film's own edges are its last filled and first empty levels, wherever in the film they lie. The crystal's edges are those of the bulk, placed by the mean potential at the middle layers' cations, so they leave out surface states and confinement.", "the_film's_own_edges": {"r²SCAN+rVV10": {"top": {"ionisation_energy": 5.88, "electron_affinity": 1.53}, "bottom": {"ionisation_energy": 7.04, "electron_affinity": 2.7}, "gap": 4.35}, "one-shot HSE06": {"top": {"ionisation_energy": 6.63, "electron_affinity": 1.25}, "bottom": {"ionisation_energy": 7.79, "electron_affinity": 2.42}, "gap": 5.37}, "HSE06": {"top": {"ionisation_energy": 6.52, "electron_affinity": 1.31}, "bottom": {"ionisation_energy": 7.81, "electron_affinity": 2.6}, "gap": 5.22}}, "the_crystal's_edges": {"r²SCAN+rVV10": {"top": {"ionisation_energy": 6.2, "electron_affinity": 1.19}, "bottom": {"ionisation_energy": 7.36, "electron_affinity": 2.35}, "gap": 5.01}, "one-shot HSE06": {"top": {"ionisation_energy": 6.95, "electron_affinity": 0.68}, "bottom": {"ionisation_energy": 8.12, "electron_affinity": 1.84}, "gap": 6.27}, "HSE06": {"top": {"ionisation_energy": 6.88, "electron_affinity": 0.7}, "bottom": {"ionisation_energy": 8.17, "electron_affinity": 1.99}, "gap": 6.18}}, "change_in_the_crystal's_ionisation_energy_from_the_bare_film_as_the_faces'_mean": {"r²SCAN+rVV10": 0.15, "one-shot HSE06": 0.14, "HSE06": 0.18, "methods_agree_on_the_sign": "yes"}}, "r²SCAN+rVV10_structure": {"about": "Coordinations are Hoppe's effective ones, with their weighted bond lengths. An anion's charge is Bader's, with its hydrogens'. A face's anions are those down to 1.2 Å under its outer layer of cations.", "space_group_within_0.05_A": "P1", "its_cut_leaves_two_like_faces": false, "the_crystal": {"coordination": 6.8, "bond_A": 2.131, "bader_charge_e": 2.66, "anions": ["4 O on 3 cations at 2.10 Å, -1.32 e", "4 O on 4 cations at 2.17 Å, -1.34 e"]}, "layers_of_cations_from_the_top": {"coordination": [5.2, 6.7, 6.5, 5.6], "bond_A": [2.075, 2.134, 2.124, 2.075], "bader_charge_e": [2.59, 2.66, 2.63, 2.61]}, "spacings_between_them_A": [1.538, 2.046, 1.34], "their_changes_from_the_crystal's_percent": [-13.4, 15.1, -24.6], "each_face's_anions_and_any_foreign_ones_inside": {"top": ["1 O on 2 cations at 2.03 Å, -1.30 e", "3 O on 3 cations at 2.11 Å, -1.31 e", "1 OH on 2 cations at 2.20 Å, -0.71 e"], "bottom": ["1 O on 2 cations at 1.97 Å, -1.25 e", "3 O on 3 cations at 2.09 Å, -1.29 e", "1 OH on 1 cation at 1.93 Å, -0.63 e"]}, "cell_A": [[5.225, 0.0, 0.0], [0.0, 7.108, 0.0], [0.0, 0.0, 22.6]], "fractional_positions": {"H": "0.9926 0.9179 0.6911; 0.0587 0.8620 0.3089", "O": "0.4258 0.9787 0.6897; 0.2828 0.5087 0.6652; 0.8976 0.8676 0.6581; 0.7392 0.4610 0.6547; 0.1298 0.2138 0.6100; 0.6247 0.1293 0.5820; 0.2483 0.7626 0.5819; 0.7424 0.7206 0.5699; 0.8589 0.3776 0.5221; 0.3209 0.4720 0.5173; 0.2590 0.0211 0.5026; 0.7605 0.9691 0.4867; 0.6860 0.6114 0.4389; 0.1769 0.7377 0.4366; 0.2700 0.2578 0.4194; 0.7857 0.2454 0.4173; 0.0045 0.9546 0.3369", "Hf": "0.4646 0.2339 0.6525; 0.5236 0.7327 0.6479; 0.0224 0.5033 0.5956; 0.9711 0.9826 0.5687; 0.4761 0.7464 0.4956; 0.5385 0.2368 0.4876; 0.0183 0.4722 0.4456; 0.0374 0.0233 0.4191"}}, "notes_on_the_results": {"doubts": ["The bare film that its change counts from is only metastable, 0.54 J/m² over one that has left the phase, in r²SCAN+rVV10."]}, "run_times": ["a crystal's r²SCAN+rVV10 relaxation in VASP, with steps from PET-MAD, 6 runs (12 atoms): 264 to 519 s each on 8 vCPUs (AMD EPYC).", "a search of the faces with the learned potential PET-MAD, 5 runs (24 to 27 atoms): 241 to 547 s each on 16 vCPUs (AMD EPYC, Intel Xeon).", "a film's r²SCAN+rVV10 relaxation in VASP, with steps from PET-MAD, 2 runs (27 atoms): 379 to 454 s each on 16 vCPUs (AMD EPYC, Intel Xeon).", "relaxations with the learned potential PET-MAD, 3 runs (24 to 27 atoms): 26 to 58 s each on 8 vCPUs (AMD EPYC, Intel Xeon).", "a film's single points in VASP, in r²SCAN+rVV10, r²SCAN, PBEsol and the LDA, with Bader's charges by critic2 (27 atoms): 229 s on 16 vCPUs (Intel Xeon).", "a film's one-shot HSE06 single point in VASP, after one in r²SCAN+rVV10, 2 runs (24 to 27 atoms): 152 to 253 s each on 16 vCPUs (AMD EPYC).", "a film's HSE06 single point in VASP, after one in r²SCAN+rVV10, 2 runs (24 to 27 atoms): 793 to 1,321 s each on 16 vCPUs (AMD EPYC).", "a crystal's single points in VASP, in r²SCAN+rVV10, r²SCAN, PBEsol and the LDA, with Bader's charges by critic2, 2 runs (12 atoms): 138 to 257 s each on 8 vCPUs (AMD EPYC, Intel Xeon).", "a crystal's one-shot HSE06 single point in VASP, after one in r²SCAN+rVV10, 3 runs (12 atoms): 124 to 135 s each on 8 vCPUs (AMD EPYC, Intel Xeon).", "a crystal's HSE06 single point in VASP, after one in r²SCAN+rVV10, 3 runs (12 atoms): 583 to 711 s each on 32 vCPUs (AMD EPYC).", "a crystal's r²SCAN+rVV10 relaxation in VASP, with steps from PET-MAD, 3 runs (12 to 24 atoms): 415 to 482 s each on 16 vCPUs (AMD EPYC).", "a crystal's single points in VASP, in r²SCAN+rVV10, r²SCAN, PBEsol and the LDA, with Bader's charges by critic2 (12 atoms): 176 s on 16 vCPUs (AMD EPYC).", "a film's r²SCAN+rVV10 relaxation in VASP, with steps from PET-MAD, 3 runs (24 atoms): 433 to 2,059 s each on 8 vCPUs (AMD EPYC, Intel Xeon).", "a film's single points in VASP, in r²SCAN+rVV10, r²SCAN, PBEsol and the LDA, with Bader's charges by critic2 (24 atoms): 328 s on 8 vCPUs (AMD EPYC).", "a molecule's r²SCAN+rVV10 relaxation in VASP, and its single points in the other functionals (3 atoms): 457 s on 16 vCPUs (AMD EPYC)."]}